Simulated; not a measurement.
{"formula": "Y2Pt2Al", "space_group": "Immm", "property": "Bader charges", "method": {"name": "r²SCAN, with Bader's analysis of the density", "program": "our DFT code", "known_error": "In our tests on over 100 crystals, our DFT code's and VASP's mean charges of an element differed by 0.01 e in the median, and by about 0.3 e at most, in perchlorates, where our DFT code's match a calculation with all the electrons."}, "notes": ["A Bader charge is not an oxidation state: in a salt it's usually smaller, and in an alloy it also counts how the atoms share the space.", "Our own script averages the atoms' charges, and gives any maximum of the density on a bond between two like atoms of a non-metal or metalloid to those atoms.", "Electrons between the atoms, as in an electride, count as an atom's unless the density has a maximum there.", "The values leave out spin–orbit coupling."], "structure": {"cell": {"a": 4.257, "b": 5.65, "c": 8.638}, "sites": [["Y", "4i", 0, 0, 0.3014], ["Pt", "4g", 0, 0.2582, 0], ["Al", "2b", 0, 0.5, 0.5]], "relaxed_in": "r²SCAN", "starting_structure": "a calculated one from the Alexandria database"}, "values": {"mean_charges_e": {"Y": 1.7, "Pt": -2.28, "Al": 1.16}, "mean_basin_volumes_Å3": {"Y": 15.7, "Pt": 29.8, "Al": 12.9}}, "ground_state": {"method": "r²SCAN", "program": "our DFT code", "energy_above_hull_meV_per_atom": 62, "magnetic_order": "none"}, "run_times": {"this_property": ["Our DFT code, r²SCAN single point with Bader charges (5 atoms, 864 k-points): 21 s on 4 vCPUs (Intel Xeon)."]}}